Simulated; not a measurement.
{"formula": "Sr5NbN5", "space_group": "Pbcm", "property": "barrier to an ion's migration", "of": {"ion": "Sr", "charge": 2, "mechanism": "vacancy", "path": "the easiest"}, "method": {"name": "r²SCAN in a supercell, on paths from nudged elastic bands in the learned potential PET-OMat", "program": "The DFT code, with UPET 0.3.1 and ASE 3.30 for the paths", "known_error": "For doubly charged ions in crystals without moments we have compared only four barriers with measurements, which plain r²SCAN missed by 0.1 to 0.3 eV, three of them too low."}, "notes": ["The barrier is the least energy, above the lowest form of one isolated vacancy, at which the hops that were found join into an endless path. The energy to make the vacancy, its binding to other defects, and zero-point motion are left out.", "The potential's own figures come from structures that the learned potential PET-OMat relaxed and DFT didn't. The potential was trained on PBE, and has no notion of charge.", "Within one search, any second potential only recalculates the energies, with no atom moved, and its figures aren't given here.", "An element's sites are numbered in the order in which the structure lists them.", "The search follows a limited number of forms and hops, and can miss a lower path.", "Fixed settings of the search for hops, unless a run says otherwise: BFGS relaxes the defect's forms to 0.015 eV/Å or for 150 steps, whichever comes first. Each hop is first relaxed halfway along, in up to 5 of the roomiest ways past the atoms in between. Only hops that may bear on a barrier, and a few more, get a band, by one of those ways. Another way gets one only if its middle lies below that band's top, so a lower way can be missed. A band starts with 5 to 9 images between its ends, and has springs of 1 eV/Å² and the improved tangent. FIRE moves it to 0.3 eV/Å or for 25 steps, and then, with its top image climbing and looser limits for the others, to 0.04 eV/Å or for 80 steps. A band that passes a resting place is split there. A top image that hasn't settled is then moved on its own, by BFGS. A hop is given up if its ends relax to other places, if over 0.12 eV/Å is left on its top image, or if an atom jumps over 2.2 Å between images. In a larger cell BFGS relaxes each form and saddle to 0.01 eV/Å or for 110 steps, with a saddle kept from moving along its unstable mode, or along its band if none is found. It counts as lost there if its fastest atom's distance to one of its 4 nearest neighbours changes by over 0.3 Å. Any band still running 120 minutes into the search is stopped, and so is any relaxation at 180 minutes.", "Fixed settings of the denser bands in PET-OMat: up to 12 hops that still have no saddle, and may decide the easiest path or the barrier that was asked for, get such bands from two starts, and keep the lower. Those have 7 to 35 images between their ends, whatever number the run has set, and springs of 5 eV/Å². FIRE moves them whole for up to 250 steps, and only then do their top images climb, by BFGS. They are given up 220 minutes into the search, and in this potential the search's other two limits on time are 180 minutes longer than usual.", "Fixed settings of DFT's correction of a hop: it takes up to 10 quasi-Newton steps, which start from the potential's force constants and move no atom over 0.2 Å. They end once the next is predicted to change the energy by under 0.02 eV, or 0.06 after the last that is allowed, and that change is added. A saddle whose first forces reach 0.15 eV/Å (rms) is also tested by a step off it, if any step is left.", "The remaining notes are on the crystal's structure and ground state.", "The gap in r²SCAN is typically 20 to 30% too narrow, by our tests."], "caution": "Some of these results are doubtful; see the notes after them.", "values": {"barrier_eV": 1.0, "path_crosses_the_crystal": "along c", "hops_calculated_in_DFT": [{"between": "Sr2 and Sr4", "length_Å": 3.43, "saddle_above_the_lowest_form_eV": 0.83}, {"between": "Sr2 and Sr4", "length_Å": 3.55, "direction": "along ⟨201⟩", "saddle_above_the_lowest_form_eV": 1.0}, {"between": "Sr3 and Sr3", "length_Å": 3.68, "direction": "in the bc plane", "saddle_above_the_lowest_form_eV": 1.07}], "neighbours_of_the_moving_ion": {"at_the_limiting_saddle": "3 N at 2.49 to 2.64 Å, 1 more N at 3.19 Å and 2 Nb at 3.38 to 3.93 Å", "nearest_other_atom_there": "Sr at 3.34 Å", "nearest_N_there_had_they_not_moved": "2.35 to 2.65 Å", "nearest_N_when_it_is_on_its_lattice_site": "5 at 2.63 to 2.71 Å"}, "by_the_learned_potential_alone": {"barrier_without_size_correction_eV": 0.93, "energies_along_the_limiting_hop_without_size_correction_eV": [0.0, 0.21, 0.51, 0.67, 0.79, 0.86, 0.93, 0.82, 0.71], "limiting_hop_bows_by_Å": 0.3}}, "structure": {"cell": {"a": 6.456, "b": 17.898, "c": 7.289}, "sites": [["Sr", "4c", 0.0412, 0.25, 0], ["Sr", "4d", 0.1855, 0.0805, 0.25], ["Sr", "4d", 0.495, 0.735, 0.25], ["Sr", "8e", 0.2913, 0.5753, 0.0065], ["Nb", "4d", 0.2783, 0.4069, 0.25], ["N", "4d", -0.0034, 0.4482, 0.25], ["N", "4d", 0.1423, 0.6761, 0.25], ["N", "4d", 0.4746, 0.489, 0.25], ["N", "8e", 0.352, 0.1539, 0.5317]], "relaxed_in": "r²SCAN", "starting_structure": "a measured one from the Crystallography Open Database"}, "ground_state": {"method": "r²SCAN", "program": "dft", "energy_above_hull_meV_per_atom": 0, "magnetic_order": "none"}, "notes_on_the_results": {"notes": ["The supercell has 88 atoms and repeats every 9.7 Å, with the crystal's lattice held. The vacancy is made by removing Sr²⁺, against a uniform background charge, so no polaron goes with it. PET-MAD was tried first, but didn't reach the saddle of a hop that might decide the barrier.", "As the potential relaxes it in this supercell, without DFT, the vacancy is lowest at Sr2 (1 atom of N has moved 1.1 Å). It is 0.37 eV higher at Sr1, 0.37 eV higher at Sr3 and 0.71 eV higher at Sr4.", "The potential, which knows no charge, moves atoms of another element by over 0.7 Å, so DFT also started the charged vacancy without that move. From both starts DFT left those atoms in the same places, to within 0.6 Å, though these needn't be where the potential put them.", "The barrier isn't corrected for the strain between the defect and its periodic copies, which is often worth 0.1 eV. The potential's correction, from a cell of 264 atoms (14.6 Å), wasn't applied, since not every form and saddle could be followed into that cell. By a sum over point charges, the charge's interaction with its copies makes the barrier too high by about 0.8 eV divided by the static permittivity, which wasn't calculated.", "On the potential's vacancy and saddle, r²SCAN found forces of 0.14 eV/Å (rms). Relaxing them in r²SCAN moved atoms by up to 0.06 Å. That took 1 step for the vacancy and 1 step for the saddle.", "Of 19 candidate hops, the potential has a finished band for 13. The search dropped 2 of the 19 beforehand, for lying over about 5 eV halfway or for sliding to another resting place. With no correction for the cell's size, it has the limiting hop's top at 0.93 eV. The lowest hops that this calculation left to the potential are one from Sr2 to Sr3, of 3.45 Å along ⟨210⟩, with its top at 1.16 eV; one from Sr1 to Sr4, of 3.79 Å along ⟨210⟩, at 1.23 eV; one from Sr1 to Sr3, of 3.52 Å, at 1.47 eV. Those with no finished band include one from Sr4 to Sr4, of 3.81 Å, whose roughly relaxed middle lies at 1.22 eV.", "Joining hops into one network in all three directions takes 1.28 eV, by a calculation that rests partly on structures which only the potential relaxed."]}, "run_times": {"this_property": ["The learned potential PET-MAD, relaxations and nudged elastic bands for a vacancy's hops, then single points of the smaller cell in PET-OMat (87 atoms, at least 14 paths, minima and saddles relaxed again with 263 atoms): 1.8 h on 16 vCPUs (AMD EPYC).", "The learned potential PET-OMat, relaxations and nudged elastic bands for a vacancy's hops, then single points of the smaller cell in PET-MAD (87 atoms, at least 13 paths, minima and saddles relaxed again with 263 atoms): 11 min on 16 vCPUs (AMD EPYC).", "The learned potential PET-OMat, finite-difference Hessian to precondition DFT's steps, 5 runs (87 atoms): 41 to 47 s each on 4 vCPUs (Intel Xeon), summing to 3.7 min.", "r²SCAN single point, 15 runs (87 atoms, 1 k-point, charged cell): 25 to 62 s each on 4 vCPUs (AMD EPYC), summing to 11 min.", "Together these used 33 vCPU-hours."]}}